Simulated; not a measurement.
{"formula": "CaIn2As2", "space_group": "P6_3/mmc", "property": "infrared spectrum", "method": {"name": "r²SCAN+rVV10, from the harmonic vibrations at Γ and the Born charges, with the response to a field in r²SCAN", "program": "dft", "known_error": "In our tests of r²SCAN on 200 measured infrared and Raman lines of 41 crystals, half of the frequencies were within 1.6% and nine in ten within 7%, soft ones worst, but no intensity was compared with a measurement."}, "notes": ["By symmetry, the optical modes are 2A1g + 2E1g + 2E2g, seen in Raman spectra alone; 2A2u + 2E1u, seen in infrared spectra alone; and 2B1g + 3B2u + 3E2u, seen in neither.", "Only a few kinds of bond are examined in naming a mode's motion, so it may also stretch others.", "The lines are at their harmonic, transverse frequencies. Stability away from Γ wasn't calculated. Intensities are areas, averaged over directions and for a mole of the formula as it's written. A relative one has the largest as 100, and is null where symmetry forbids the line. Brackets give the direction of the field that is absorbed. Only the main shares of the kinetic energy are given."], "caution": "The crystal's structure or ground state is in some doubt; see the notes after the results.", "structure": {"cell": {"a": 4.154, "c": 17.7}, "sites": [["Ca", "2a", 0, 0, 0], ["In", "4f", "1/3", "2/3", 0.1714], ["As", "4f", "1/3", "2/3", 0.6024]], "relaxed_in": "r²SCAN+rVV10", "starting_structure": "a calculated one, made by putting other elements into a structure from the Materials Project or the Crystallography Open Database and relaxing it with the learned potential PET-OMat"}, "values": {"infrared_active_lines": 4, "strongest_line_cm-1": 189, "its_intensity_km_per_mol": 1086, "total_intensity_km_per_mol": 1763, "highest_polar_longitudinal_frequency_cm-1": 233, "lines": [{"frequency_cm-1": 34, "symmetry": "E2u", "relative_intensity": null, "raman_active": false, "kinetic_energy": "In 57%, As 33%"}, {"frequency_cm-1": 50, "symmetry": "E2g", "relative_intensity": null, "raman_active": true, "kinetic_energy": "In 71%, As 29%"}, {"frequency_cm-1": 58, "symmetry": "E1g", "relative_intensity": null, "raman_active": true, "kinetic_energy": "In 74%, As 26%"}, {"frequency_cm-1": 69, "symmetry": "B1g", "relative_intensity": null, "raman_active": false, "kinetic_energy": "In 70%, As 30%"}, {"frequency_cm-1": 97, "symmetry": "B2u", "relative_intensity": null, "raman_active": false, "kinetic_energy": "As 61%, In 21%, Ca 18%"}, {"frequency_cm-1": 130, "symmetry": "E2u", "relative_intensity": null, "raman_active": false, "kinetic_energy": "Ca 65%, In 28%"}, {"frequency_cm-1": 132, "symmetry": "E1u (⊥ c)", "relative_intensity": 0, "raman_active": false, "kinetic_energy": "Ca 69%, In 27%"}, {"frequency_cm-1": 133, "symmetry": "A1g", "relative_intensity": null, "raman_active": true, "kinetic_energy": "As 69%, In 31%"}, {"frequency_cm-1": 160, "symmetry": "A2u (∥ c)", "relative_intensity": 36, "raman_active": false, "kinetic_energy": "As 64%, In 34%", "motion": "stretches In–As"}, {"frequency_cm-1": 178, "symmetry": "E1g", "relative_intensity": null, "raman_active": true, "kinetic_energy": "As 74%, In 26%", "motion": "stretches In–As"}, {"frequency_cm-1": 182, "symmetry": "E2g", "relative_intensity": null, "raman_active": true, "kinetic_energy": "As 71%, In 29%", "motion": "stretches In–As"}, {"frequency_cm-1": 187, "symmetry": "E2u", "relative_intensity": null, "raman_active": false, "kinetic_energy": "As 61%, Ca 25%", "motion": "stretches In–As"}, {"frequency_cm-1": 189, "symmetry": "E1u (⊥ c)", "relative_intensity": 100, "raman_active": false, "kinetic_energy": "As 60%, Ca 22%, In 18%", "motion": "stretches In–As"}, {"frequency_cm-1": 190, "symmetry": "B1g", "relative_intensity": null, "raman_active": false, "kinetic_energy": "As 70%, In 30%", "motion": "stretches In–As"}, {"frequency_cm-1": 197, "symmetry": "A2u (∥ c)", "relative_intensity": 26, "raman_active": false, "kinetic_energy": "Ca 88%"}, {"frequency_cm-1": 213, "symmetry": "B2u", "relative_intensity": null, "raman_active": false, "kinetic_energy": "In 78%"}, {"frequency_cm-1": 216, "symmetry": "A1g", "relative_intensity": null, "raman_active": true, "kinetic_energy": "In 69%, As 31%", "motion": "stretches In–As"}, {"frequency_cm-1": 233, "symmetry": "B2u", "relative_intensity": null, "raman_active": false, "kinetic_energy": "Ca 74%, As 25%"}]}, "ground_state": {"method": "r²SCAN+rVV10", "program": "dft", "energy_above_hull_meV_per_atom": 0, "magnetic_order": "none"}, "notes_on_the_results": {"notes": ["The Born charges, as means over directions and each element's atoms, are 2.83 for Ca, 2.03 for In and −3.45 for As. A line's dipole needn't follow from the mean Born charges, since their principal values run from 2.37 to 3.76 for Ca and from 1.47 to 2.31 for In.", "The remaining notes are on the crystal's structure and ground state.", "In r²SCAN+rVV10, a gap as narrow as this crystal's is often half the real one, or less."]}, "run_times": {"this_property": ["r²SCAN+rVV10 finite-difference Γ-point phonons with their ground state (10 atoms, 243 k-points): 71 s on 16 vCPUs (Intel Xeon).", "r²SCAN DFPT permittivity and Born charges with their ground state (10 atoms, 243 k-points, further k-points of its own for the field's response): 47 s on 16 vCPUs (Intel Xeon).", "Together these used 31 vCPU-minutes."]}}